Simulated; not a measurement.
{"formula": "SrCaTi2O6", "space_group": "Pmc2_1", "property": "Seebeck coefficient against doping and temperature", "of": {"carriers": "electrons"}, "method": {"name": "Boltzmann equation at a constant relaxation time, on r²SCAN's bands with spin–orbit coupling", "program": "The DFT code and BoltzTraP2 26.3.1", "known_error": "In our only tests with gaps over 1 eV in r²SCAN, on three oxides and TiCoSb, whose gaps reach 2.2 eV, it fell short of all 14 measured coefficients, typically by a third."}, "notes": ["BoltzTraP2 interpolated the bands from 219 k-points that symmetry leaves distinct, and misses further points near the edges by about 1 meV.", "Each mass is that of one parabolic band with as many electrons and the same conductivity or Seebeck coefficient.", "The values without an axis are for grains of all orientations side by side.", "While one sign of carrier conducts, the coefficient depends on how the relaxation time changes with energy, and not on its length. The second set of values has scattering in proportion to the density of states, which in doped crystals missed measurements by more, nearly always falling short, and sometimes had the wrong sign.", "Doping only moves the Fermi level in the static crystal's bands, which is crude at 10²¹ per cm³. Phonon drag and polarons are left out, and whether the crystal can be so doped or so heated isn't calculated.", "The remaining notes are on the crystal's structure and ground state.", "The gap in r²SCAN is typically 20 to 30% too narrow, by our tests."], "caution": "Some of these results are doubtful; see the notes after them.", "structure": {"cell": {"a": 7.712, "b": 5.474, "c": 5.499}, "sites": [["Sr", "2a", 0, 0.2512, 0], ["Ca", "2b", 0.5, 0.2449, 0.0496], ["Ti", "4c", 0.255, 0.2541, 0.5239], ["O", "2a", 0, 0.2049, 0.5101], ["O", "2b", 0.5, 0.3168, 0.4894], ["O", "4c", 0.2286, 0.4738, 0.2286], ["O", "4c", 0.287, 0.0289, 0.783]], "relaxed_in": "r²SCAN", "starting_structure": "a calculated one from the Alexandria database"}, "values": {"net_doping_per_cm3": [1e+18, 1e+19, 1e+20, 1e+21], "seebeck_coefficient_microvolt_per_K": {"300 K": [-564, -372, -218, -106], "600 K": [-728, -530, -339, -167], "900 K": [-789, -591, -394, -206]}, "seebeck_coefficient_with_scattering_by_density_of_states_microvolt_per_K": {"300 K": [-428, -236, -82, -60], "600 K": [-587, -390, -210, -109], "900 K": [-686, -489, -298, -152]}, "seebeck_coefficient_by_axis_microvolt_per_K": {"a": {"300 K": [-542, -349, -191, -94], "600 K": [-703, -506, -316, -155], "900 K": [-773, -575, -379, -197]}, "b": {"300 K": [-590, -398, -240, -110], "600 K": [-743, -546, -352, -171], "900 K": [-797, -599, -401, -209]}, "c": {"300 K": [-580, -389, -236, -113], "600 K": [-744, -546, -353, -174], "900 K": [-798, -600, -403, -211]}}, "conductivity_over_relaxation_time_1e18_per_ohm_m_s": {"300 K": [0.028, 0.27, 2.6, 24], "600 K": [0.024, 0.24, 2.4, 23], "900 K": [0.023, 0.23, 2.3, 23]}, "conductivity_over_relaxation_time_by_axis_1e18_per_ohm_m_s": {"a": {"300 K": [0.04, 0.39, 3.4, 25], "600 K": [0.028, 0.28, 2.7, 23], "900 K": [0.024, 0.24, 2.4, 22]}, "b": {"300 K": [0.02, 0.2, 2.1, 22], "600 K": [0.022, 0.22, 2.2, 22], "900 K": [0.022, 0.22, 2.2, 22]}, "c": {"300 K": [0.023, 0.23, 2.2, 24], "600 K": [0.024, 0.24, 2.4, 24], "900 K": [0.024, 0.24, 2.4, 24]}}, "fermi_level_above_the_conduction_band_bottom_eV": {"300 K": [-0.09, -0.03, 0.04, 0.15], "600 K": [-0.27, -0.15, -0.02, 0.13], "900 K": [-0.47, -0.29, -0.11, 0.1]}, "conductivity_mass_in_electron_masses": {"300 K": [1.0, 1.0, 1.1, 1.2], "600 K": [1.2, 1.2, 1.2, 1.2], "900 K": [1.2, 1.2, 1.2, 1.2]}, "seebeck_mass_in_electron_masses": {"300 K": [1.7, 1.8, 2.4, 3.8], "600 K": [3.1, 3.1, 3.2, 3.6], "900 K": [3.3, 3.3, 3.3, 3.4]}, "highest_power_factor_over_relaxation_time_1e10_W_per_m_K2_s": {"300 K": 27, "600 K": 65, "900 K": 96}, "doping_at_that_power_factor_per_cm3": {"300 K": 1e+21, "600 K": 1e+21, "900 K": 1e+21}, "seebeck_coefficient_at_that_power_factor_microvolt_per_K": {"300 K": -106, "600 K": -167, "900 K": -206}, "gap_of_these_bands_eV": 2.75}, "ground_state": {"method": "r²SCAN", "program": "dft", "energy_above_hull_meV_per_atom": 13, "magnetic_order": "none"}, "notes_on_the_results": {"notes": ["The bands have a gap of 2.75 eV, against a gap of 2.76 eV without spin–orbit coupling.", "Within 0.3 eV of their bottom, the conduction bands have minima at Γ (one valley), at Γ (one valley, 0.08 eV higher), at Γ (one valley, 0.14 eV higher), at the zone-boundary point k = (0, 0.5, 0.5) (one valley, 0.16 eV higher) and further off at other points. Here k is in the reciprocal axes of the conventional cell. Valleys with a barrier of under 15 meV between them count as one.", "The highest power factor is sought among the dopings of 10¹⁷ to 10²¹ per cm³ that give the coefficient the carriers' own sign, and leave the Fermi level within 0.5 eV of the gap. At 300, 600 and 900 K it is still rising at one of those limits."]}, "run_times": {"this_property": ["r²SCAN+SOC single point with band energies, 3 runs (20 atoms, 36 k-points): from 18 s (bands at 9 k-points) to 2.0 min (bands at 197 k-points) on 16 vCPUs (AMD EPYC), summing to 3.0 min.", "BoltzTraP2, band interpolation and Boltzmann transport (20 atoms, 38 bands, 219 irreducible k-points): 10 s on 4 vCPUs (AMD EPYC).", "BoltzTraP2, band interpolation and search for valleys (20 atoms, 38 bands, 219 irreducible k-points): 4 s on 4 vCPUs (AMD EPYC).", "Together these used 48 vCPU-minutes."]}}